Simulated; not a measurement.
{"formula": "ZrCuAuAl", "space_group": "P6_3mc", "property": "orbital make-up of the electronic states", "method": {"name": "r²SCAN, with Löwdin's projections of the states", "program": "our DFT code", "known_error": "In our tests on 61 crystals, our DFT code and VASP agreed within 0.05 eV on a centre and 1 point on a share nine times in ten, but another choice of orbitals often changes a share by 10 to 60% of itself, and typically moves a centre by 0.1 eV, or by 0.3 for an early metal's d and 0.7 for a metal's p."}, "notes": ["Our DFT code projects the states on free atoms' orbitals, made orthogonal by Löwdin's method, and our own script averages over energy, so counts and shares are approximate.", "A shell's centre is the mean energy of the middle 80% of its filled states, over all its element's atoms, and its marks are the means around their 10% and 90% points. Its count includes its share of the bonds, so a formally empty shell has one too.", "Energies are from the Fermi level, and states are counted down to −12 eV, or −17 for Zr 4d and Al 3p. A shell may have gaps between its marks, so its centre is a mean and needn't be a level. Weight in a distant band can pull a mark far out, and the centre too.", "Densities of states are of both spins, and are converged to about 5%, except beside narrow peaks and in dips. Those at the Fermi level are averaged over about 0.1 eV, so beside a steep edge they take in its tail.", "The rest of the states lies in shells that aren't named, such as most elements' outer s, or in no orbital, as between the atoms. Most metals' empty p shells aren't projected on, so their neighbours' counts and shares take in part of that weight.", "These states are calculated without spin–orbit coupling, which would split Au 5d."], "structure": {"cell": {"a": 4.319, "c": 8.372}, "sites": [["Zr", "2b", "1/3", "2/3", 0], ["Cu", "2b", "1/3", "2/3", 0.3379], ["Au", "2b", "1/3", "2/3", 0.661], ["Al", "2a", 0, 0, 0.2668]], "relaxed_in": "r²SCAN", "starting_structure": "a calculated one from the Open Quantum Materials Database"}, "values": {"filled_shells": {"Zr 4d": {"electrons_per_atom": 3.2, "centre_eV": -2.51, "lower_mark_eV": -6.4, "upper_mark_eV": -0.3}, "Cu 3d": {"electrons_per_atom": 9.7, "centre_eV": -3.5, "lower_mark_eV": -4.5, "upper_mark_eV": -2.8}, "Au 5d": {"electrons_per_atom": 9.5, "centre_eV": -5.87, "lower_mark_eV": -6.7, "upper_mark_eV": -4.0}, "Al 3p": {"electrons_per_atom": 2.7, "centre_eV": -3.19, "lower_mark_eV": -6.9, "upper_mark_eV": -0.6}}, "states_at_the_fermi_level_per_eV_per_atom": 0.45, "mean_states_per_eV_per_atom_in_ranges_from_the_fermi_level": {"−1.5 to 0 eV": 0.52, "−0.3 to 0 eV": 0.47, "0 to 0.3 eV": 0.36, "0 to 1.5 eV": 0.39}, "shares_at_the_fermi_level_percent": {"Zr 4d": 52, "Al 3p": 25, "Cu 3d": 8, "Au 5d": 6, "the rest": 9}, "states_at_the_fermi_level_per_eV_per_atom_of_its_element": {"Zr 4d": 0.95, "Cu 3d": 0.15, "Au 5d": 0.1, "Al 3p": 0.45}}, "ground_state": {"method": "r²SCAN", "program": "our DFT code", "energy_above_hull_meV_per_atom": 23, "magnetic_order": "none"}, "notes_on_the_results": {"notes": ["Within 1.5 eV of the Fermi level the density of states, per eV and atom and averaged over about 0.1 eV, is highest (1.04) at +1.40 eV. Within 1.5 eV of the Fermi level it is lowest (0.15) at +0.95 eV."]}, "run_times": {"this_property": ["Our DFT code, r²SCAN single point with density of states (8 atoms, 500 k-points, 2,592-point k-mesh for the density of states): 76 s on 4 vCPUs (AMD EPYC)."]}}